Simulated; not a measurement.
{"formula": "K2Cu4Am4S9", "space_group": "C2/m", "property": "relaxed structure and formation energy", "method": {"name": "r²SCAN", "program": "dft", "known_error": "On compounds of Pa to Cm in our tests, with or without rVV10, it missed over 50 measured formation enthalpies by 0.07 to 0.08 eV per atom and 147 volumes by 2.2% on average."}, "notes": ["DFT took every step of the relaxation. No distortion of lower symmetry was looked for, except any that an order of spins or orbitals brings, so the crystal may be unstable against one.", "The values with spin–orbit coupling rest on a further run, with no atom moved and the spins started along c. All the others leave it out. With Pa to Cm we haven't tested the coupling's effect on the formation energy against measurement, and it can differ much between functionals and between programs.", "The hull is built from a list of measured and predicted phases of these elements, in the same method. Most of those were relaxed by a learned potential and then loosely by DFT, which in a few left the potential's cell as it was.", "In our tests the cohesive energies of 22 transition metals missed by 0.4 eV per atom on average, and a compound carries its elements' errors in proportion.", "In our tests the cohesive energies of Th to Cm missed by up to 1 eV per atom.", "The density takes Am's mass number as 243.", "The states at the Fermi level are averaged over about 0.1 eV.", "A label such as Cu1 counts that element's sites, in the structure's order.", "Our list of phases has no other structure of this formula, so none was compared.", "Nearly all the compounds of Am from which the hull is built are copies of like elements' compounds, so a missing competing phase is likelier than usual.", "A partly filled 5f shell has several states in r²SCAN, and a calculation can end in one that is up to 0.1 eV per atom above the lowest, with another gap and another ranking of the magnetic orders. In our tests against measurement, r²SCAN bound trivalent americium too weakly, by about 0.8 eV for each Am atom, and tetravalent by 0.4. So it can make americium divalent where it really isn't.", "The moments on americium are the spins alone, without the orbital moment. In trivalent americium, the usual kind, the orbital moment cancels the spin, so americium may really have no moment.", "Americium has no stable isotope, so this crystal is radioactive.", "r²SCAN puts the filled 5f levels of americium too high and the empty ones too low, which can close a gap, and then makes its magnetic order unreliable.", "r²SCAN can give a metal moments that are too large, or that the real one lacks, and can choose the wrong order."], "caution": "Some of these results are doubtful; see the notes after them.", "structure": {"cell": {"a": 13.894, "b": 4.001, "c": 16.136, "beta": 110.41}, "sites": [["K", "4i", 0.0243, 0, 0.7734], ["Cu", "4i", 0.2492, 0, 0.2281], ["Cu", "4i", 0.4339, 0, 0.5406], ["Am", "4i", 0.235, 0, 0.6045], ["Am", "4i", 0.3456, 0, 0.9498], ["S", "2a", 0, 0, 0], ["S", "4i", 0.133, 0, 0.4254], ["S", "4i", 0.3029, 0, 0.1072], ["S", "4i", 0.3417, 0, 0.779], ["S", "4i", 0.391, 0, 0.3752]], "relaxed_in": "r²SCAN", "before_relaxation": {"source": "a guess, made by putting other elements into another crystal's structure, with its cell estimated from like compounds, by learned potentials and a fit to DFT's volumes", "space_group": "C2/m", "cell": {"a": 14.033, "b": 4.005, "c": 16.277, "beta": 110.45}, "sites": [["K", "4i", 0.0184, 0, 0.7783], ["Cu", "4i", 0.2516, 0, 0.227], ["Cu", "4i", 0.4348, 0, 0.5405], ["Am", "4i", 0.2342, 0, 0.6025], ["Am", "4i", 0.3462, 0, 0.9518], ["S", "2a", 0, 0, 0], ["S", "4i", 0.1299, 0, 0.4232], ["S", "4i", 0.3049, 0, 0.1095], ["S", "4i", 0.3355, 0, 0.7783], ["S", "4i", 0.393, 0, 0.3797]]}}, "values": {"formation_energy_eV_per_atom": -1.433, "energy_above_hull_meV_per_atom": 8, "cohesive_energy_eV_per_atom": 4.22, "band_gap_eV": 0.0, "states_at_fermi_level_per_eV_per_atom": 0.46, "unenhanced_sommerfeld_coefficient_mJ_per_K2_per_mol_of_atoms": 1.07, "density_g_per_cm3": 6.29, "volume_Å3_per_atom": 22.12, "magnetic_order": "ferromagnetic", "kind_of_order_is_decided_in_this_method": true, "net_moment_μB_per_formula_unit": 24.0, "formation_energy_with_spin_orbit_eV_per_atom": -1.457, "band_gap_with_spin_orbit_eV": 0.0, "states_at_fermi_level_with_spin_orbit_per_eV_per_atom": 0.69, "dimensions_of_bonding": 3, "is_polar": false, "nearest_neighbours_Å": {"Cu–S": 2.32, "Am–S": 2.69, "K–S": 3.19}, "neighbours": {"K": "8 S at 3.19 to 3.79 Å and 3 Cu (2 at 3.74 and 1 at 3.79 Å) [1 more S at 4.38 Å]", "Cu1": "4 S (1 at 2.32, 2 at 2.35 and 1 at 2.50 Å) [CuS₄ tetrahedron, angles 106 to 117°]", "Cu2": "4 S (1 at 2.34, 2 at 2.35 and 1 at 2.52 Å), 1 Cu at 2.60 Å and 3 Am (1 at 3.27 and 2 at 3.34 Å) [CuS₄ tetrahedron, angles 106 to 117°]", "Am1": "6 S at 2.69 to 2.87 Å and 5 Cu (1 at 3.27, 2 at 3.31 and 2 at 3.34 Å) [AmS₆ octahedron, angles 87 to 93°]", "Am2": "6 S at 2.74 to 2.84 Å [AmS₆ octahedron, angles 85 to 97°]", "S1": "4 Am at 2.84 Å and 2 K at 3.79 Å", "S2": "2 Cu at 2.35 Å (117° apart), 3 Am (1 at 2.74 and 2 at 2.87 Å) and 1 K at 3.19 Å", "S3": "1 Cu at 2.32 Å, 3 Am (2 at 2.79 and 1 at 2.80 Å) and 2 K at 3.20 Å", "S4": "2 Cu at 2.35 Å (117° apart), 2 Am at 2.69 and 2.74 Å and 2 K at 3.26 Å", "S5": "3 Cu (1 at 2.34, 1 at 2.50 and 1 at 2.52 Å), 2 Am at 2.75 Å and 2 K at 3.62 Å"}, "lowest_mixture_of_other_formulas": [{"formula": "KCuAm2S4", "space_group": "Cmcm", "share_of_atoms": 0.737, "formation_energy_eV_per_atom": -1.67, "structure_is_by_analogy": true}, {"formula": "Cu3AmS3", "space_group": "R-3", "share_of_atoms": 0.184, "formation_energy_eV_per_atom": -0.892, "structure_is_by_analogy": true}, {"formula": "KCu3S2", "space_group": "P-3m1", "share_of_atoms": 0.079, "formation_energy_eV_per_atom": -0.597, "structure_is_by_analogy": true}], "energy_above_that_mixture_meV_per_atom": 8}, "notes_on_the_results": {"notes": ["Through its 4 S, Cu1 shares edges with 4 Am, and corners with 4 Cu (Cu–S–Cu 117 to 150°) and 1 Am. Through its 4 S, Cu2 shares edges with 1 Cu and 3 Am, and corners with 4 Cu (Cu–S–Cu 117 to 150°) and 4 Am. Through its 6 S, Am1 shares edges with 5 Cu and 4 Am, and corners with 4 Cu and 1 Am (Am–S–Am 150°). Through its 6 S, Am2 shares edges with 2 Cu and 5 Am, and corners with 1 Cu and 3 Am (Am–S–Am 150 to 180°). That count leaves out K.", "The formation energy is relative to bcc K, fcc Cu, distorted double hcp Am (antiferromagnetic in r²SCAN, unlike the real metal) and orthorhombic S₈.", "The KCu₃S₂ in the mixture lies 23 meV per atom below a measured form, which is in space group C2/m (COD 7221193).", "The relaxed crystal is itself among the listed phases, one built by analogy with a form of K₂Ho₄Cu₄S₉.", "Spin–orbit coupling's change in the states at the Fermi level is so large that it may come from a sharp peak in the density of states, and is then unreliable."]}, "run_times": {"relaxation_and_ground_state": ["r²SCAN single point, 31 runs (spin-polarised): from 55 s (19 atoms, 36 k-points) to 6.2 min (38 atoms, 72 k-points, light settings) on 16 vCPUs, summing to 1.8 h.", "r²SCAN single point (38 atoms, 72 k-points, spin-polarised, light settings): 4.9 min on 32 vCPUs (Intel Xeon).", "r²SCAN relaxation, 2 runs (spin-polarised): 6.8 min (19 atoms, 108 k-points, 7 steps) and 9.2 min (38 atoms, 56 k-points, 5 steps) on 16 vCPUs (Intel Xeon).", "r²SCAN single point with band energies, 2 runs (19 atoms, 216 k-points, spin-polarised): 4.1 min (bands at 10 k-points) and 6.6 min (bands at 177 k-points) on 16 vCPUs (Intel Xeon).", "r²SCAN single point with density of states (19 atoms, 54 k-points, 432-point k-mesh for the density of states, spin-polarised): 2.5 min on 16 vCPUs (Intel Xeon).", "r²SCAN+SOC single point with density of states (19 atoms, 54 k-points, 432-point k-mesh for the density of states): 22 min on 16 vCPUs (Intel Xeon).", "Together these used 44 vCPU-hours."]}}